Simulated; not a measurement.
{"formula": "GdFe2B2", "space_group": "I4/mmm", "property": "magnetic moments under pressure", "method": {"name": "r²SCAN, from cells of slightly less and more volume with the shape and atoms relaxed, at 0 K", "program": "dft", "known_error": "In our tests of r²SCAN on three strongly magnetic metals, the net moment's fall with pressure was within 12% of the measured one in two of them, but three times too small in YFe₂, and in 29 crystals whose d ln m/d ln V was 1 or more, another meta-GGA found no magnetic order in half, and typically differed by a factor of two in the rest."}, "notes": ["The remaining notes are on the crystal's structure and ground state.", "r²SCAN puts the magnetic metals Cr, Fe and Co too low in energy beside many of their compounds, so one that has been made can seem unstable, most of all where that element is among its competing phases.", "r²SCAN can give a metal moments that are too large, or that the real one lacks, and can choose the wrong order."], "caution": "The crystal's structure or ground state is in some doubt; see the notes after the results.", "values": {"log_moment_slope_with_log_volume": 0.25, "hydrostatic_bulk_modulus_GPa": 134}, "structure": {"cell": {"a": 3.467, "c": 10.224}, "sites": [["Gd", "2a", 0, 0, 0], ["Fe", "4d", 0, 0.5, 0.25], ["B", "4e", 0, 0, 0.3593]], "relaxed_in": "r²SCAN", "starting_structure": "a calculated one from the Open Quantum Materials Database"}, "ground_state": {"method": "r²SCAN", "program": "dft", "energy_above_hull_meV_per_atom": 48, "magnetic_order": "ferrimagnetic"}, "notes_on_the_results": {"notes": ["With 2% less and more volume (steps of 0.02 in ln V), and the shape and atoms relaxed, in the same magnetic order, the pressure changes by +2.79 and −2.57 GPa, which is a bulk modulus of 134 GPa. Each 1% of volume changes a by 0.24% and c by 0.53%.", "The integral of the spin density's size, which is 2.30 μB per atom, changes by −0.48% when squeezed and by +0.53% when stretched, so d ln m/d ln V is 0.25. The net moment changes by +0.006 and −0.009 μB per formula unit.", "The remaining notes are on the crystal's structure and ground state.", "One compound that might be among its lowest competing phases, Gd₂Fe₇B₇ (from the Materials Project, space group Pccn, with 128 atoms in its primitive cell), went uncalculated, so the energy above the hull may be too low.", "Learned potentials relaxed some other structures of this formula and put them higher, and DFT didn't calculate them, so one may still be lower."]}, "run_times": {"this_property": ["r²SCAN relaxation in a fixed cell, 5 runs (5 atoms, 1,600 k-points, spin-polarised): from 7 s (1 step) to 14 s (3 steps) on 16 vCPUs (AMD EPYC), summing to 59 s."]}}